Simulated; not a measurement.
{"formula": "MgCu2", "space_group": "Fd-3m", "property": "Raman spectrum", "method": {"name": "harmonic modes at Γ, from force constants by perturbation theory in r²SCAN", "program": "The DFT code, with our own scripts for the modes and their symmetries", "known_error": "In our tests on 8 metals, half of 23 measured Raman lines were met within 2.1%, but three were 13 to 15% off."}, "notes": ["The lines' areas aren't calculated.", "The k-points can move a metal's low modes far: in our tests a denser mesh raised one by half in one metal, and made a large imaginary one real in another."], "caution": "Some of these results are doubtful; see the notes after them.", "structure": {"origin_choice": 2, "cell": {"a": 6.958}, "sites": [["Mg", "8a", 0.125, 0.125, 0.125], ["Cu", "16d", 0.5, 0.5, 0.5]], "relaxed_in": "r²SCAN", "starting_structure": "a measured one from the Crystallography Open Database"}, "values": {"lines_allowed_by_symmetry": 1, "strongest_line_cm-1": 247, "strongest_line_percent_of_area": null, "strongest_line_efficiency_1e-9_per_cm_per_sr": null, "total_efficiency_1e-9_per_cm_per_sr": null, "lines": [{"frequency_cm-1": 247, "symmetry": "T2g", "kinetic_energy_and_motion": "Mg 100%"}], "optical_modes_by_where_symmetry_allows_them": {"Raman": "T2g", "infrared": "2T1u", "neither Raman nor infrared": "A2u + Eu + T2u"}}, "ground_state": {"method": "r²SCAN", "program": "dft", "energy_above_hull_meV_per_atom": 0, "magnetic_order": "none"}, "notes_on_the_results": {"notes": ["In r²SCAN the crystal has no gap, so any laser would be in resonance.", "A separate calculation of its harmonic spectrum, by frozen waves, found no imaginary mode at its own wavevectors."]}, "run_times": {"this_property": ["r²SCAN DFPT Γ-point phonons with their ground state (6 atoms, 1,024 k-points): 1.7 min on 16 vCPUs (AMD EPYC)."]}}